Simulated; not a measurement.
{"formula": "CoGe", "space_group": "P6/mmm", "property": "relaxed structure and formation energy", "method": {"name": "r²SCAN", "program": "dft", "known_error": "On alloys and other crystals with few anions or none in our tests, it missed measured formation enthalpies by 0.05 eV per atom and volumes by 1.5% on average. Its competing phases and elements may have used any of our builds. Put on one zero, their energies agreed within 0.13 meV per atom in nine of ten, but about one magnetic run in fifty ended in another state."}, "notes": ["A learned potential took the relaxation's first steps, and DFT finished it. No distortion of lower symmetry was looked for, except any that an order of spins or orbitals brings, so the crystal may be unstable against one.", "The hull is built from a list of measured and predicted phases of these elements, in the same method. Most of those were relaxed by a learned potential and then loosely by DFT, which in a few left the potential's cell as it was.", "In our tests the cohesive energies of 22 transition metals missed by 0.4 eV per atom on average, and a compound carries its elements' errors in proportion.", "The states at the Fermi level are averaged over about 0.1 eV.", "A label such as Ge1 counts that element's sites, in the structure's order.", "The formation energy is relative to ferromagnetic fcc Co (lower in r²SCAN than its usual form) and diamond Ge.", "r²SCAN puts the magnetic metals Cr, Fe and Co too low in energy beside many of their compounds, so one that has been made can seem unstable, most of all where that element is among its competing phases. In our tests, the formation energies of CoSb, Co₂P, Zr₂Co, HfCo₂, FeGe, FeSi and Cr₃Si lay about 0.1 to 0.2 eV per atom above measured ones, but those of Pt's alloys with Cr or Fe (CrPt₃, FePt, FePt₃ and Fe₃Pt) lay about as far below."], "values": {"formation_energy_eV_per_atom": -0.062, "energy_above_hull_meV_per_atom": 42, "cohesive_energy_eV_per_atom": 4.37, "band_gap_eV": 0.0, "states_at_fermi_level_per_eV_per_atom": 0.33, "unenhanced_sommerfeld_coefficient_mJ_per_K2_per_mol_of_atoms": 0.77, "density_g_per_cm3": 8.11, "volume_Å3_per_atom": 13.46, "magnetic_order": "none", "dimensions_of_bonding": 3, "is_polar": false, "nearest_neighbours_Å": {"Co–Ge": 2.39}, "neighbours": {"Co": "6 Ge (4 at 2.39 and 2 at 2.46 Å) and 4 Co at 2.46 Å", "Ge1": "6 Co at 2.46 Å", "Ge2": "6 Co at 2.39 Å and 3 Ge at 2.85 Å"}, "lowest_mixture_of_other_formulas": [{"formula": "Co4Ge5", "space_group": "P-4c2", "share_of_atoms": 0.643, "formation_energy_eV_per_atom": -0.02, "structure_is_by_analogy": true}, {"formula": "Co3Ge2", "space_group": "R-3m", "share_of_atoms": 0.357, "formation_energy_eV_per_atom": -0.025, "structure_is_from": "OQMD"}], "energy_above_that_mixture_meV_per_atom": -41}, "measured": ["Measured on CoGe (P213): band gap 0 eV (metallic, no gap).", "Measured on CoGe (Ni3Sn4 type, C2/m): density 8.24 g/cm³ (pycnometric)."], "structure": {"cell": {"a": 4.929, "c": 3.838}, "sites": [["Co", "3f", 0.5, 0, 0], ["Ge", "1a", 0, 0, 0], ["Ge", "2d", "1/3", "2/3", 0.5]], "relaxed_in": "r²SCAN", "before_relaxation": {"source": "a calculated one from the Alexandria database", "space_group": "P6/mmm", "cell": {"a": 4.984, "c": 3.878}, "sites": [["Co", "3f", 0.5, 0, 0], ["Ge", "1a", 0, 0, 0], ["Ge", "2d", "1/3", "2/3", 0.5]]}}, "notes_on_the_results": {"notes": ["The crystal lies 42 meV per atom above another structure of this formula, one built by analogy with a form of NiGe, in space group Pnma. That structure has a formation energy of −0.104 eV per atom and 13.1 Å³ per atom, and is listed with 8 atoms in its primitive cell. On its own mesh of k-points, that structure's gap is 0.2 eV in r²SCAN (a full calculation may find another magnetic order, and a gap that differs by about 1 eV).", "Another structure of this formula, one from the Materials Project in space group P2_13, lies 42 meV per atom above the crystal.", "The relaxed crystal is itself among the listed phases, one built by analogy with a form of FeGe.", "No lower state came from starting with parallel or opposed spins."]}, "run_times": {"relaxation_and_ground_state": ["The learned potential PET-OMat, first guess at the structure, which DFT may not use (6 atoms): 8 s on 4 vCPUs (AMD EPYC).", "r²SCAN single point, 13 runs: from 6 s (6 atoms, 490 k-points, light settings) to 37 s (12 atoms, 240 k-points, spin-polarised, light settings) on 4 vCPUs (AMD EPYC), summing to 3.0 min.", "r²SCAN relaxation (6 atoms, 640 k-points, 6 steps): 12 s on 4 vCPUs (AMD EPYC).", "r²SCAN single point with band energies (6 atoms, 640 k-points, bands at 213 k-points): 12 s on 4 vCPUs (AMD EPYC).", "Together these used 14 vCPU-minutes."]}}